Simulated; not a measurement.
{"formula": "Ba2NiC2", "space_group": "P-3m1", "property": "optical response and colour of a metal", "method": {"name": "r²SCAN", "program": "dft", "known_error": "In our tests on 21 metals, its reflectance near 633 nm missed the measured one by 4 percentage points in the median, but by 19 to 28 in copper, TiN and AuAl₂, and in an earlier test by 38 in VN."}, "notes": ["The spectrum is that of independent particles, without local fields or spin–orbit coupling. The free electrons' damping isn't calculated, but taken as 0.1 eV. The transitions between bands are smeared by 0.1 eV, and their lifetimes, which would smooth peaks and dips, are left out.", "A reflectance is a flat surface's at normal incidence, and the colour is that of its mirror reflection in daylight. They and ε are means over polarisations. The film is free-standing and has that mean ε, and the sunlight is AM1.5G. The sphere is far smaller than the wavelength, and a value for a range is a mean over photon energy. The dip is the lowest clear local minimum from 390 to 750 nm, and its place is only rough.", "These are the figures of the magnetic order that is given, and can change much with that order. The plasma energy and colour can be far off if the moments are false.", "The lowest plasmon is taken as the first energy at which ε₁ rises through zero with an ε₂ under 2, or under 5 if that zero is sharp. The strongest peak of energy loss can lie far higher.", "The remaining notes are on the crystal's structure and ground state.", "r²SCAN can give a metal moments that are too large, or that the real one lacks, and can choose the wrong order."], "structure": {"cell": {"a": 5.168, "c": 4.931}, "sites": [["Ba", "2d", "1/3", "2/3", 0.2859], ["Ni", "1a", 0, 0, 0], ["C", "2c", 0, 0, 0.3675]], "relaxed_in": "r²SCAN", "starting_structure": "a guess, made by putting other elements into another crystal's structure, and relaxing or resizing it with learned potentials"}, "values": {"unscreened_plasma_energy_of_free_electrons_eV": 3.22, "least_unscreened_plasma_energy_over_polarisations_eV": 1.93, "polarisation_of_plasmon_and_onset": "along c", "lowest_plasmon_eV": 7.86, "interband_onset_eV": null, "reflectance_percent": {"450 nm": 37, "550 nm": 36, "633 nm": 34, "650 nm": 33}, "permittivity_at_633_nm": {"ε1": 6.7, "ε2": 6.8}, "dip_in_reflectance": {"wavelength_nm": 690, "reflectance_percent": 33}, "interband_ε2": {"0.5 eV": 9.1, "0.75 eV": 5.2, "1 eV": 5.5, "1.25 eV": 7.4, "1.5 eV": 4.7, "2 eV": 7.2, "3 eV": 7.5, "5 eV": 4.5}, "colour_CIELAB": {"L*": 66, "a*": -2, "b*": -2, "C*": 3}, "sunlight_absorbed_by_an_opaque_piece_percent": 63, "daylight_through_a_10_nm_film_percent": 45, "width_of_hyperbolic_range_eV": 0.11, "absorption_of_a_small_sphere_in_water_um2_per_um3": {"400 to 700 nm": 20, "700 to 1350 nm": 7.8}, "mean_interband_ε2_from_800_to_2500_nm": 6.0}, "ground_state": {"method": "r²SCAN", "program": "dft", "energy_above_hull_meV_per_atom": 0, "magnetic_order": "ferromagnetic", "kind_of_order_is_decided_in_this_method": false}, "notes_on_the_results": {"notes": ["The free electrons' plasma energy is 3.22 eV (1.9 across c and 4.9 along c). The plasmon is given for light polarised along c, where the crystal conducts best. That polarisation's ε₁ first rises through zero at 1.95 eV, but with an ε₂ of 7.7 that is too damped to count as a plasmon. The lowest zero that is sharp, or has little loss, is the plasmon at 7.86 eV. By axis, the lowest plasmons are: none under 8 eV (a zero at 0.66 eV is too damped) across c and 7.86 eV (a zero at 1.95 eV is too damped) along c.", "Up to 8 eV, the mean ε₂ of the transitions between bands has local peaks of 7.4 at 1.2 eV, 9.5 at 2.5 eV and 3.9 at 7.1 eV. For light polarised along c, the ε₂ of the transitions between bands is already over 1 at 0.3 eV, the lowest energy that is looked at, so no onset is given. A clear window, in which it stays under 1 just above the plasmon, is looked for only where the plasmon lies under 5 eV.", "At 633 nm, depending on the polarisation, it reflects 32% across c and 38% along c, a contrast of 6 points.", "The absorption of a small sphere of it in water has no strong, clear peak between 0.5 and 5 eV, but rises to 66 μm² per μm³ by 5 eV. The sphere's plasmon needs ε₁ near −3.5 and a small ε₂.", "From 0.89 eV to 1.00 eV the crystal is hyperbolic: ε₁ is negative for one polarisation and positive for another, and in both larger in size than ε₂. The loss matters least at 0.97 eV, where ε is 5.1 + 4.4i across c and −13 + 11i along c. Its lower end is set by the positive ε₁, and just beyond it ε is 4.4 + 4.5i across c. Its upper end is set by the negative ε₁, and just beyond it ε is −11 + 11i along c."]}, "run_times": {"this_property": ["r²SCAN single point with independent-particle optics (5 atoms, 900 k-points, 48 empty bands, k·p interpolation between the k-points, spin-polarised): 43 min on 4 vCPUs (AMD EPYC)."]}}